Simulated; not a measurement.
{"formula": "Y6C2O2N", "space_group": "C2/m", "property": "electric field gradients and quadrupole couplings", "method": {"name": "r²SCAN", "program": "dft", "known_error": "In our tests on 74 crystals, 83 quadrupole couplings of various elements lay typically 10% from the measured ones, and within 25% four times in five, though small ones can be far off."}, "notes": ["The gradients are for atoms at rest. Vzz is the tensor's principal value of largest size. A coupling is the size of eQVzz/h, for the isotope's tabulated quadrupole moment Q (Stone, IAEA, INDC(NDS)-0833, 2021). A site's number counts its element's sites in the structure's order."], "caution": "Some of these results are doubtful; see the notes after them.", "structure": {"cell": {"a": 6.112, "b": 10.55, "c": 6.065, "beta": 109.75}, "sites": [["Y", "4i", 0.2416, 0, 0.7675], ["Y", "8j", 0.2427, 0.1716, 0.242], ["C", "4g", 0, 0.3325, 0], ["O", "4h", 0, 0.1674, 0.5], ["N", "2a", 0, 0, 0]], "relaxed_in": "r²SCAN", "starting_structure": "a calculated one from the Alexandria database"}, "values": {"sites": {"Y1": {"Vzz_1e21_V_per_m2": 2.73, "asymmetry": 0.81}, "Y2": {"Vzz_1e21_V_per_m2": 3.07, "asymmetry": 0.73}, "C": {"Vzz_1e21_V_per_m2": 0.53, "asymmetry": 0.26}, "O": {"Vzz_1e21_V_per_m2": -0.91, "asymmetry": 0.36, "isotope": "17O", "quadrupole_coupling_size_MHz": 0.564, "highest_NQR_line_MHz": 0.165}, "N": {"Vzz_1e21_V_per_m2": 1.16, "asymmetry": 0.78, "Vzz_axis": "at 75° to its shortest bond (to Y)", "isotope": "14N", "quadrupole_coupling_size_MHz": 0.573, "highest_NQR_line_MHz": 0.541}}}, "ground_state": {"method": "r²SCAN", "program": "dft", "energy_above_hull_meV_per_atom": 15, "magnetic_order": "none"}, "notes_on_the_results": {"notes": ["By Löwdin's projections, N's p orbital along the axis of Vzz holds 1.40 electrons, and the two across it 1.43 each on average. These counts move charge from anions to cations, so they compare only between sites with like neighbours, and to about 0.03 electron. In our tests an imbalance of under 0.2 electron followed the gradient poorly.", "At Y1, Y2, C and O, a coarser mesh of k-points may change the gradient by up to a quarter, or by 0.04 × 10²¹ V/m² where it is small.", "Where the asymmetry is near 1, Vzz's sign and axis say little."]}, "run_times": {"this_property": ["r²SCAN single point with electric field gradients, 2 runs (11 atoms): 9 s (8×8×8 k-mesh) and 17 s (972 k-points) on 16 vCPUs (AMD EPYC).", "r²SCAN single point (11 atoms, 8×8×8 k-mesh): 12 s on 16 vCPUs (AMD EPYC).", "Together these used 10 vCPU-minutes."]}}